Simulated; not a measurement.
{"material": "amorphous SiO₂/largely crystalline HfO₂ with an oxide layer of Sc, at 3.6×10¹⁴ cations/cm²", "family": "thinner and thicker dipole layers between amorphous silica and largely crystalline hafnia", "design": {"dopant": "Sc", "codopant": null, "share": 50, "cations": 4}, "added_cations_1e14_per_cm2": {"Sc": 3.63}, "method": "Learned potentials made this structure. NEP89 quenched the two films, and PET-MAD relaxed them, and then, with every mass set to 25 u, melted the middle of the stack at 5000 K, held it at 3200 K for 4.5 ps, cooled it to 1400 K in 9 ps and then to 100 K, and relaxed it. r²SCAN at 500 eV (PAW, Γ point, dipole correction) then relaxed it for up to 12 steps, towards 0.12 eV/Å. Atoms tagged 0 stayed where the potentials put them, and those tagged 2 moved as one body. The undoped stacks' and crystalline oxides' values were calculated beforehand in the DFT code, with the same PAW files. A threshold shift is the vacuum step of a blank, which is the same stack with a layer of HfO₂, less this stack's. The blank's layer has as many cations as this one. What HSE06 adds to the blank is taken from a blank with eight. No cell was tested for whether bonds still join the silica to the hafnia.", "check_against_measurements": "At this dose the method failed its check. With La, Al and Y, mean shifts from the blank were 0.165 V off, where predicting no shift gives 0.166, though the three came out in the measured order. From the stack with no layer, which wasn't the check's zero, they were 0.05 V off. The measured values were interpolated or scaled from other doses, and the other elements and quantities are unchecked at this one. Measured with Sc alone, in other stacks: −0.05 V for a whole film of its oxide, with fixed charge taken out (Adachi et al., ECS Transactions 11(4), 157, 2007).", "limits": "There is no silicon channel, gate metal or fixed charge, and the layer was put at the interface by hand. The potentials have no explicit long-range electrostatics. PET-MAD's energies favour large dipoles more than r²SCAN's do, so it probably exaggerates differences between layers. The slab's free faces can set its gap. The melt's height is fixed by an assumed volume for each oxide, which the added thickness mostly repeats.", "note": "This is one small glass. Its step scatters from glass to glass by 0.6 to 1.2 V, depending on the layer, so only the mean of many is a prediction. A state's shares are as the DFT code divides it among the atoms, and another division would give other shares.", "zero_of_the_shifts": "The blank only adds HfO₂ to HfO₂, which should shift nothing, yet its vacuum step lies 0.21 ± 0.05 V from that of the stack with no layer, for an unknown cause. So the zero of these shifts is unsure by about that much, and those from the blank were mostly more negative than the measured ones. This layer's mean shift is negative from the blank and positive from the stack with no layer, so the calculation doesn't show which way it moves a threshold.", "threshold_shift_of_all_cells_V": {"mean": -0.007, "standard_error": 0.067, "cells": 128, "mean_from_the_stack_with_no_layer": 0.206}, "r2SCAN": {"vacuum_step_hafnia_less_silica_eV": -1.637, "slab_gap_eV": 4.546, "highest_filled_state_shares": {"O": 0.95, "Si": 0.0, "Hf": 0.05, "Sc": 0.0}, "lowest_empty_state_shares": {"O": 0.39, "Si": 0.0, "Hf": 0.57, "Sc": 0.03}, "threshold_shift_V": 0.226, "largest_force_left_eV_per_angstrom": 0.072, "dopants": {"Sc": {"effective_coordination_number": 4.54, "oxygen_bond_angstrom": 2.044, "share_of_its_oxygens_on_Si": 0.64, "share_of_its_oxygens_on_Hf": 0.43}}, "Si_O_Si_bridges": 40, "oxygens_on_one_Si": 16, "O_O_bonds": 0}, "structure_from_the_learned_potentials": {"cell_angstrom": [10.5, 10.5, 28.0], "elements": "O Si O Si O O Si Si O Si O Si O O O O Si O O O O Si Si O O O Si O O O O O Si O O O O Si O O O O Si O O Si Si Si O O O Si O O Si O O O O O O Si Si O O O O O Si Si Si Si O Hf O O Hf O O O Hf Hf O O O Hf O Hf O Hf O O Hf O O O O Hf O O O O O Hf Hf O O Hf Hf O O Hf Hf O Hf O O Hf O O O O O O O O Hf O Hf O Hf O O O O O O Hf O O O Hf Hf Hf Sc O Sc O O O Sc Sc O O", "tags": "0011100001111100010101111001100101010111011010111111001101100000000000111122222221121211112122221211111121212222222221211112222111221212111121111111111111", "positions_angstrom": [[10.264, 2.8, 5.551], [2.263, 7.018, 7.095], [1.863, 7.671, 16.66], [8.562, 9.772, 11.374], [5.09, 0.2, 11.318], [3.798, 2.827, 8.34], [10.419, 5.594, 7.591], [8.931, 3.667, 6.06], [3.517, 6.931, 6.092], [7.331, 7.729, 13.354], [5.684, 1.89, 9.639], [4.047, 2.014, 9.679], [6.536, 4.151, 14.559], [7.422, 10.278, 10.357], [2.628, 7.058, 8.676], [5.298, 7.05, 7.916], [6.586, 6.3, 8.508], [9.887, 0.705, 16.686], [7.691, 7.498, 8.573], [9.032, 6.218, 10.642], [1.378, 5.684, 6.912], [10.12, 1.834, 15.444], [2.613, 7.916, 15.207], [9.249, 2.212, 9.941], [1.009, 0.753, 10.85], [4.754, 1.205, 6.399], [3.985, 2.627, 6.736], [9.286, 0.609, 11.932], [0.473, 1.089, 14.324], [5.816, 10.239, 8.369], [1.142, 0.468, 6.181], [6.595, 7.998, 14.768], [9.658, 3.0, 8.621], [1.504, 8.823, 14.466], [2.437, 2.69, 6.187], [0.25, 3.118, 11.746], [10.167, 6.987, 8.367], [5.509, 6.221, 11.33], [5.556, 4.896, 12.351], [3.194, 0.639, 9.611], [7.506, 3.908, 5.273], [2.271, 8.784, 10.611], [6.009, 0.319, 9.914], [3.308, 9.922, 7.491], [8.033, 3.8, 12.336], [5.055, 7.336, 6.329], [1.876, 10.237, 9.952], [9.075, 7.391, 9.52], [6.274, 5.747, 9.998], [5.816, 2.296, 12.783], [9.395, 8.756, 10.37], [4.519, 1.457, 12.25], [1.452, 8.335, 6.587], [1.031, 9.946, 8.588], [2.586, 7.189, 10.293], [3.703, 2.577, 11.182], [5.306, 8.948, 6.105], [4.04, 6.748, 10.95], [6.195, 7.366, 12.217], [5.923, 6.235, 5.463], [10.247, 4.506, 8.773], [1.723, 9.815, 7.166], [6.281, 4.722, 6.035], [6.855, 5.044, 7.524], [4.933, 3.802, 6.107], [8.547, 2.899, 7.442], [9.44, 5.187, 6.37], [0.447, 2.175, 8.036], [0.943, 2.064, 6.466], [4.836, 10.209, 7.064], [10.22, 1.697, 11.173], [6.595, 3.687, 12.985], [0.819, 2.4, 18.68], [9.333, 6.728, 18.476], [0.604, 6.446, 22.663], [0.599, 8.887, 22.725], [9.353, 2.499, 22.302], [2.35, 6.495, 20.704], [4.099, 6.444, 22.662], [2.351, 1.247, 20.72], [2.35, 7.741, 22.294], [4.375, 3.98, 17.394], [8.89, 3.021, 17.922], [9.35, 9.22, 20.912], [4.231, 7.517, 17.814], [5.853, 2.499, 22.302], [5.791, 0.006, 16.833], [5.723, 1.062, 18.454], [2.154, 4.977, 17.177], [2.413, 6.626, 18.416], [5.847, 6.499, 20.704], [6.202, 2.824, 17.442], [0.603, 5.082, 21.186], [2.351, 3.965, 20.905], [7.602, 8.888, 22.727], [0.601, 3.644, 22.721], [7.608, 0.405, 19.018], [9.35, 7.743, 22.295], [7.672, 5.554, 19.087], [0.758, 7.806, 18.798], [3.794, 3.82, 15.563], [3.094, 4.284, 13.311], [3.869, 2.315, 18.312], [9.384, 5.241, 12.318], [4.101, 10.334, 21.203], [0.533, 10.394, 19.005], [9.354, 6.495, 20.708], [0.276, 4.0, 17.657], [7.602, 10.335, 21.205], [5.852, 3.97, 20.907], [7.602, 1.202, 22.68], [2.351, 2.497, 22.303], [0.601, 10.334, 21.203], [9.355, 3.965, 20.903], [7.604, 5.082, 21.184], [0.604, 1.2, 22.679], [4.099, 8.886, 22.723], [9.401, 1.245, 18.604], [4.102, 1.2, 22.678], [3.088, 6.435, 14.746], [4.087, 5.248, 19.035], [9.255, 5.309, 16.94], [0.666, 3.119, 15.85], [5.852, 9.224, 20.915], [7.604, 3.644, 22.717], [5.852, 1.251, 20.72], [5.85, 7.742, 22.294], [8.373, 6.481, 13.446], [0.537, 9.161, 17.272], [0.591, 5.085, 13.383], [4.101, 5.081, 21.186], [2.35, 9.22, 20.912], [5.916, 5.288, 16.894], [9.352, 1.246, 20.722], [8.067, 9.022, 12.712], [7.599, 6.447, 22.658], [0.468, 5.388, 19.076], [2.378, 1.011, 18.556], [6.848, 7.943, 17.857], [9.352, 8.237, 17.178], [4.1, 3.642, 22.719], [7.648, 3.916, 16.45], [5.598, 8.648, 16.4], [5.892, 6.468, 18.605], [4.604, 5.106, 14.317], [3.528, 0.96, 13.372], [1.877, 4.326, 11.84], [8.706, 2.639, 15.269], [1.607, 6.063, 10.906], [2.076, 0.16, 16.773], [1.868, 4.611, 14.894], [2.215, 0.184, 14.634], [4.076, 10.445, 19.107], [3.886, 8.898, 15.329]]}, "structure_after_r2SCAN": {"cell_angstrom": [10.5, 10.5, 28.0], "elements": "O Si O Si O O Si Si O Si O Si O O O O Si O O O O Si Si O O O Si O O O O O Si O O O O Si O O O O Si O O Si Si Si O O O Si O O Si O O O O O O Si Si O O O O O Si Si Si Si O Hf O O Hf O O O Hf Hf O O O Hf O Hf O Hf O O Hf O O O O Hf O O O O O Hf Hf O O Hf Hf O O Hf Hf O Hf O O Hf O O O O O O O O Hf O Hf O Hf O O O O O O Hf O O O Hf Hf Hf Sc O Sc O O O Sc Sc O O", "tags": "0011100001111100010101111001100101010111011010111111001101100000000000111122222221121211112122221211111121212222222221211112222111221212111121111111111111", "positions_angstrom": [[10.264, 2.8, 5.551], [2.263, 7.018, 7.095], [1.705, 7.846, 16.527], [8.552, 9.77, 11.362], [5.064, 0.228, 11.324], [3.798, 2.827, 8.34], [10.419, 5.594, 7.591], [8.931, 3.667, 6.06], [3.517, 6.931, 6.092], [7.258, 7.768, 13.337], [5.683, 1.891, 9.638], [4.044, 2.016, 9.673], [6.408, 4.261, 14.512], [7.386, 10.244, 10.364], [2.628, 7.058, 8.676], [5.298, 7.05, 7.916], [6.586, 6.3, 8.508], [9.738, 0.892, 16.561], [7.691, 7.498, 8.573], [8.992, 6.246, 10.642], [1.378, 5.684, 6.912], [10.005, 2.023, 15.331], [2.459, 8.073, 15.073], [9.231, 2.196, 9.924], [0.99, 0.76, 10.855], [4.754, 1.205, 6.399], [3.985, 2.627, 6.736], [9.255, 0.612, 11.92], [0.363, 1.275, 14.217], [5.816, 10.239, 8.369], [1.142, 0.468, 6.181], [6.451, 8.087, 14.702], [9.658, 3.0, 8.621], [1.338, 8.969, 14.338], [2.437, 2.69, 6.187], [0.201, 3.129, 11.729], [10.167, 6.987, 8.367], [5.47, 6.24, 11.292], [5.48, 4.917, 12.297], [3.179, 0.651, 9.609], [7.506, 3.908, 5.273], [2.262, 8.806, 10.615], [5.992, 0.32, 9.917], [3.308, 9.922, 7.491], [7.957, 3.845, 12.319], [5.055, 7.336, 6.329], [1.861, 10.253, 9.953], [9.074, 7.406, 9.51], [6.255, 5.746, 9.986], [5.778, 2.325, 12.787], [9.396, 8.772, 10.355], [4.489, 1.501, 12.23], [1.452, 8.335, 6.587], [1.031, 9.946, 8.588], [2.557, 7.216, 10.282], [3.695, 2.609, 11.158], [5.306, 8.948, 6.105], [4.008, 6.773, 10.928], [6.152, 7.382, 12.185], [5.923, 6.235, 5.463], [10.247, 4.506, 8.773], [1.723, 9.815, 7.166], [6.281, 4.722, 6.035], [6.855, 5.044, 7.524], [4.933, 3.802, 6.107], [8.547, 2.899, 7.442], [9.44, 5.187, 6.37], [0.447, 2.175, 8.036], [0.943, 2.064, 6.466], [4.836, 10.209, 7.064], [10.193, 1.7, 11.169], [6.514, 3.738, 12.961], [0.659, 2.6, 18.576], [9.176, 6.939, 18.332], [0.442, 6.693, 22.531], [0.436, 9.134, 22.592], [9.191, 2.746, 22.17], [2.187, 6.742, 20.572], [3.937, 6.691, 22.529], [2.188, 1.494, 20.588], [2.187, 7.988, 22.161], [4.255, 4.187, 17.304], [8.751, 3.222, 17.823], [9.188, 9.467, 20.779], [4.078, 7.73, 17.659], [5.69, 2.746, 22.17], [5.62, 0.224, 16.682], [5.566, 1.261, 18.313], [2.009, 5.166, 17.066], [2.249, 6.832, 18.273], [5.685, 6.746, 20.572], [6.063, 3.041, 17.376], [0.44, 5.329, 21.054], [2.188, 4.212, 20.773], [7.439, 9.134, 22.594], [0.439, 3.891, 22.589], [7.447, 0.617, 18.892], [9.188, 7.99, 22.163], [7.512, 5.773, 18.952], [0.596, 8.027, 18.657], [3.695, 4.005, 15.482], [3.028, 4.423, 13.23], [3.698, 2.503, 18.142], [9.296, 5.294, 12.329], [3.938, 10.581, 21.07], [0.37, 10.596, 18.874], [9.191, 6.742, 20.575], [0.134, 4.196, 17.551], [7.44, 10.582, 21.073], [5.69, 4.217, 20.775], [7.44, 1.449, 22.547], [2.189, 2.744, 22.17], [0.438, 10.581, 21.071], [9.192, 4.212, 20.771], [7.442, 5.328, 21.052], [0.442, 1.447, 22.547], [3.936, 9.133, 22.591], [9.248, 1.441, 18.475], [3.94, 1.447, 22.546], [2.966, 6.595, 14.646], [3.934, 5.483, 18.91], [9.122, 5.508, 16.822], [0.565, 3.279, 15.776], [5.69, 9.471, 20.783], [7.442, 3.891, 22.585], [5.689, 1.498, 20.588], [5.688, 7.989, 22.161], [8.278, 6.507, 13.486], [0.374, 9.355, 17.123], [0.516, 5.148, 13.323], [3.938, 5.328, 21.054], [2.187, 9.467, 20.78], [5.784, 5.505, 16.777], [9.189, 1.493, 20.589], [8.051, 9.024, 12.701], [7.437, 6.694, 22.525], [0.322, 5.613, 18.945], [2.216, 1.207, 18.426], [6.687, 8.196, 17.757], [9.195, 8.425, 17.015], [3.938, 3.89, 22.586], [7.52, 4.122, 16.367], [5.43, 8.856, 16.273], [5.74, 6.705, 18.475], [4.52, 5.276, 14.222], [3.466, 1.055, 13.338], [1.799, 4.368, 11.779], [8.606, 2.86, 15.179], [1.559, 6.105, 10.87], [1.92, 0.332, 16.651], [1.796, 4.749, 14.823], [2.086, 0.317, 14.523], [3.916, 10.658, 18.981], [3.72, 9.075, 15.195]]}, "run_times": ["melt and quench of 2 cells with the learned potential PET-MAD, 64 runs (154 atoms): 1,883 to 4,346 s each on 4 vCPUs (AMD EPYC, Intel Xeon).", "r²SCAN relaxation, 128 runs (154 atoms): 101 to 874 s each on 16 vCPUs (AMD EPYC, Intel Xeon).", "HSE06 single point, 4 runs (154 atoms): 328 to 434 s each on 16 vCPUs (AMD EPYC)."]}